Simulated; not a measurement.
{"formula": "SrGaSb", "space_group": "Pnma", "property": "Mössbauer parameters", "of": {"nucleus": "121Sb"}, "method": {"name": "r²SCAN+rVV10", "program": "dft", "known_error": "In our tests its isomer shifts missed 16 measured ones by 0.5 mm/s on average, and its quadrupole couplings missed 83 measured ones of various elements, three of them Sb's, by 10% in the median."}, "notes": ["The parameters are for atoms at rest. Velocities are for the γ ray of 37.13 keV. The coupling is eQVzz, for the ground level's tabulated quadrupole moment Q of −543 mb (Stone, IAEA, INDC(NDS)-0833, 2021).", "The isomer shift is against InSb, from the density at the nucleus by a straight line that is fitted to the measured shifts of 16 sites. In our tests that line put InSb itself at +0.47 mm/s, and not at zero. How well it ranks similar crystals hasn't been tested.", "Spin–orbit coupling is left out, which can move the gradients at and beside Sb. In our tests it moved some heavy elements' by next to nothing, and Bi's in Bi₂Se₃ by over half."], "values": {"sites": {"Sb": {"isomer_shift_mm_per_s": 0.84, "quadrupole_coupling_mm_per_s": -12.63, "Vzz_1e21_V_per_m2": 28.8, "asymmetry": 0.29, "Vzz_axis": "at 15° to its shortest bond (to Ga)"}}}, "structure": {"cell": {"a": 8.164, "b": 4.831, "c": 9.177}, "sites": [["Sr", "4c", 0.1118, 0.25, 0.1738], ["Ga", "4c", 0.4934, 0.25, 0.9386], ["Sb", "4c", 0.1699, 0.25, 0.8211]], "relaxed_in": "r²SCAN+rVV10", "starting_structure": "a calculated one from the Alexandria database"}, "ground_state": {"method": "r²SCAN+rVV10", "program": "dft", "energy_above_hull_meV_per_atom": 55, "magnetic_order": "none"}, "notes_on_the_results": {"notes": ["By Löwdin's projections, Sb's valence shell holds 1.44 s and 3.76 p electrons, of which the p orbital along the axis of Vzz holds 1.02 electrons, and the two across it 1.37 each on average. These counts move charge from anions to cations, so they compare only between sites with like neighbours, and to about 0.03 electron. In our tests such counts followed large changes of a gradient, but not always those of about 10%. In a few test crystals an s electron was worth about −19 mm/s of shift, and a p electron +1."]}, "run_times": {"this_property": ["r²SCAN+rVV10 single point with electric field gradients, 2 runs (12 atoms): 8 s (240 k-points) and 12 s (540 k-points) on 16 vCPUs (AMD EPYC).", "r²SCAN+rVV10 single point (12 atoms, 240 k-points): 34 s on 16 vCPUs (Intel Xeon).", "Together these used 14 vCPU-minutes."]}}